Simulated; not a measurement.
{"formula": "VWO4", "space_group": "Cmmm", "property": "vacancy", "of": {"defect": "V vacancy", "charge": 0}, "method": {"name": "r²SCAN+U (U = 1 eV on V and 3 eV on W) supercell, relaxed in a fixed cell", "program": "dft"}, "notes": ["It is in a ferromagnetic supercell of 96 atoms that repeats every 11.1 Å.", "With a U, the energy of elemental V has a shift that is fitted to measured formation enthalpies.", "In the compound the chemical potential of V is at most its element's, and wherever it is lower, the vacancy costs less by as much.", "Only the neutral defect was calculated, though in a crystal with a gap a charged one may cost less.", "The values leave out spin–orbit coupling.", "The remaining notes are on the crystal's structure and ground state.", "The gap in r²SCAN+U may be too narrow, but a U on Mo or W can also open a gap in a crystal that is really a metal.", "The magnetic orders were compared without spin–orbit coupling, which is strong on W, and can change which is lowest.", "r²SCAN+U can choose the wrong magnetic order, or give one to a crystal that really has none."], "caution": "The crystal's structure or ground state is in some doubt; see the notes after the results.", "values": {"formation_energy_with_its_atom_put_in_its_element_eV": 4.7, "element_as": "V's fitted energy", "change_of_net_moment_muB": -5.0}, "structure": {"cell": {"a": 6.41, "b": 6.487, "c": 3.152}, "sites": [["V", "2a", 0, 0, 0], ["W", "2c", 0.5, 0, 0.5], ["O", "4h", 0.2034, 0, 0.5], ["O", "4i", 0, 0.305, 0]], "relaxed_in": "r²SCAN+U (U = 1 eV on V and 3 eV on W)", "starting_structure": "a guess, made by putting other elements into another crystal's structure, and relaxing or resizing it with learned potentials"}, "ground_state": {"method": "r²SCAN+U", "program": "dft", "energy_above_hull_meV_per_atom": 0, "magnetic_order": "ferromagnetic"}, "notes_on_the_results": {"notes": ["Relaxing moves the nearest atoms: 6 O by 0.03 to 0.26 Å outwards.", "The crystal's gap in r²SCAN+U is 0.27 eV, and the vacancy leaves 1.0 holes in the valence band or near it. Electrons or holes crowd the band of so small a cell, and an estimate of that, 0.16 eV, has been taken off the energy. Even so, the vacancy's energy can lie 0.5 eV from a lone one's.", "If V's charge in the crystal is +3, as was assumed, its vacancy leaves three holes. A U can hold them on single atoms, so relaxations were started with them on chosen atoms, and with none chosen. In the lowest, they go partly to 2 W at 3.6 Å from the empty site. The moment within those atoms' spheres is 0.1 μB, against 0.5 in the crystal. Of the four starts, one ended in that state. The start on 2 V at 3.2 Å and 1 V at 4.6 Å ended with them partly on 2 V at 3.2 Å, 0.79 eV higher. The start on 1 V at 3.2 Å and 2 V at 4.6 Å ended with them partly on 2 W at 3.6 Å, 0.07 eV higher. The start with none chosen ended with them on no single atom with a U, 0.79 eV higher. No start put a lone hole on a single anion. Other placements may be lower.", "A learned potential (PET-OMat) gave DFT its first guess, and found no other low minimum by pushing the atoms around this vacancy. Three further starting structures for DFT had a new bond or two between the vacancy's anions. Those gave no clearly lower form. Also relaxed: the same site from a starting structure with bonded anions, 0.07 eV higher (its largest move is O's 0.29 Å); the same site from a starting structure with bonded anions, 0.13 eV higher (its largest move is O's 0.29 Å).", "The remaining notes are on the crystal's structure and ground state.", "The gap depends on the magnetic order: on the k-points of the final runs in r²SCAN+U, an order with opposed spins at +10.0 meV per V or W atom has a gap about 0.6 eV wider than the given order's.", "A U works against bonds between atoms of Mo or W, and favours moments in their place. In this crystal, atoms of Mo or W have moments, and their polyhedra share edges or faces. Not all such neighbours really bond. But if these do, their moments, their couplings and the gap may be false, and a form with shorter bonds may be more stable. An oxide may also seem much more stable than it is: of 36 with such moments, the U lowered the energy above the hull in 28, and by over 100 meV per atom in 11."]}, "run_times": {"this_property": ["The learned potential PET-OMat, relaxations of a supercell with a vacancy (95 atoms, 1 defect position): 82 s on 16 vCPUs (AMD EPYC).", "r²SCAN+U single point, 8 runs (spin-polarised): from 60 s (95 atoms, 2×2×2 k-mesh) to 13 min (96 atoms, 45 k-points) on 16 vCPUs (AMD EPYC), summing to 45 min.", "r²SCAN+U single point, 2 runs (6 atoms, spin-polarised): 9 s (128 k-points) and 16 s (720 k-points) on 4 vCPUs (AMD EPYC).", "r²SCAN+U relaxation in a fixed cell, 17 runs (2×2×2 k-mesh, spin-polarised): from 3.7 min (95 atoms, 18 steps) to 28 min (95 atoms, 36 steps) on 16 vCPUs (AMD EPYC), summing to 3.6 h.", "Together these used 69 vCPU-hours.", "Its runs, timed or not, include those on the perfect crystal, but not any shared ones behind its element's energy."]}}